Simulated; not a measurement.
{"material": "amorphous As₃₉Ge₃₀Te₃₁", "nominal_atomic_percent": {"As": 39.0, "Ge": 30.0, "Te": 31.0}, "how_its_cells_were_made": "A learned potential (a NEP) cooled 6 melts of about 100 atoms (starting temperature 1200 K) at 0.7 K/ps, under 0.3 GPa, and another, PET-MAD, annealed them. VASP, in r²SCAN+rVV10 without spin, then relaxed each glass's atoms and volume at 0 K. The melts were cooled under a load, which was chosen to bring six trial glasses near their measured densities. So fast a quench leaves more disorder than a real glass has, and the composition may really crystallise or unmix.", "cells": 6, "density": {"method": "The volume that VASP's r²SCAN+rVV10 gave after the learned potential's quench.", "known_error": "It was about 4% under the measured density in 32 chalcogenide glasses and films.", "g_per_cm3": 5.19}, "thermal_conductivity": {"method": "Calculated by the harmonic theory of Allen and Feldman, in r²SCAN+rVV10 without spin, by our plane-wave PAW DFT code. That relaxed each cell's atoms again at its volume, to 0.003 eV/Å, and found its force constants by perturbation theory, at 300 eV and Γ. They were interpolated to 4×4×4 wavevectors. The long-ranged forces of the Born charges are left out in every cell, and the levels there are smeared by 0.05 eV. A mode's diffusivity sums its couplings to the others by the heat flux, and we gave that sum's delta function a Gaussian's standard deviation of 0.38 to 0.42 meV, which is four spacings of the lower half of the modes. The modes have Bose–Einstein statistics, and the structure is frozen at every temperature. Anharmonicity, the long free paths of sound waves, any electrons' heat and a film's interfaces are left out.", "known_error": "It usually reads low, and it failed its check on changes. For about 35 chalcogenide glasses and films at room temperature, it gave a median of about 0.75 of the measured value, and 0.6 to 1.15 for eight in ten. Most bulk selenides read about 0.7, as did Ge₂Sb₂Te₅, the best-measured film, while one laboratory's films and two Te-rich glasses mostly read high. It followed the changes among bulk Ge–Ga–Se glasses, but among like tellurides it did worse than assuming none. Other temperatures are unchecked, and many such glasses soften or crystallise below 600 K.", "numerical_tests": "In tests on about ten chalcogenide cells, another k-point moved the value at 300 K by up to 4%, and the recommended 500 eV by about 1% at most. Leaving out the Born charges' forces lowered it by 2 to 6%. VASP's force constants, with our own sum, gave 7% more in one cell. Twice the atoms moved GeSe₂'s by −1 ± 3%.", "at_300_k_w_per_m_k": 0.156, "its_standard_error_over_the_cells": 0.005, "by_cell_at_300_k_w_per_m_k": {"1": 0.147, "2": 0.142, "3": 0.165, "4": 0.146, "5": 0.163, "6": 0.171}, "thermal_diffusivity_at_300_k_mm2_per_s": 0.114, "by_temperature_w_per_m_k": {"100 K": 0.142, "150 K": 0.15, "200 K": 0.153, "250 K": 0.155, "300 K": 0.156, "400 K": 0.157, "500 K": 0.157, "600 K": 0.157}, "notes_on_the_results": {"cautions": ["Cell 1: Its response to a field was very uneven, or off by over 10% by the program's estimate, so it was run again without the field."]}}, "minimum_thermal_conductivity": {"method": "Cahill and Pohl's formula, for comparison, with the speeds of sound from Voigt's averages of VASP's r²SCAN+rVV10 elastic constants. For those a learned potential proposed how the ions follow a strain.", "known_error": "It reads high. For about 35 chalcogenides, the value at 300 K was a median 1.3 times the measured one, and 1.1 to 2.1 for eight in ten. Such cells' Young's moduli average about 14% under the measured ones, so the speeds are probably a little low.", "longitudinal_and_transverse_speeds_km_per_s": [2.65, 1.48], "at_300_k_w_per_m_k": 0.32, "at_high_temperature_w_per_m_k": 0.33}, "thermodynamics": {"method": "Our harmonic sums over the same r²SCAN+rVV10 modes of our DFT code, at constant volume.", "known_error": "They weren't checked against measurements. They leave out anharmonicity, expansion, the glass transition and the configurational entropy.", "heat_capacity_j_per_g_k": {"100 K": 0.197, "150 K": 0.233, "200 K": 0.25, "250 K": 0.258, "300 K": 0.263, "400 K": 0.268, "500 K": 0.271, "600 K": 0.272}, "vibrational_entropy_at_300_k_j_per_k_and_mole_of_atoms": 41.5, "zero_point_energy_mev_per_atom": 25.2}, "vibrations": {"method": "Our sums over the same harmonic r²SCAN+rVV10 modes and Allen–Feldman diffusivities of our DFT code, with the cells pooled. A participation ratio is 1 where all atoms share a mode's energy equally.", "known_error": "They weren't checked against measurements. In four cells of various glasses, VASP's wavenumbers agreed within about 5 cm⁻¹ (root mean square). So small a cell describes the lowest band poorly, and overstates a localised mode's participation ratio.", "columns": ["per cent of the modes", "their mean diffusivity in mm²/s", "per cent of the conductivity at 300 K", "their mean participation ratio at Γ"], "by_wavenumber_per_cm": {"0 to 20": [1.6, 0.636, 9.1, 0.3], "20 to 40": [7.8, 0.319, 22.7, 0.38], "40 to 60": [11.5, 0.22, 23.2, 0.4], "60 to 80": [12.2, 0.166, 18.5, 0.45], "80 to 100": [10.3, 0.123, 11.5, 0.44], "100 to 120": [6.1, 0.075, 4.1, 0.34], "120 to 140": [4.8, 0.04, 1.7, 0.19], "140 to 160": [5.3, 0.03, 1.4, 0.18], "160 to 180": [5.3, 0.024, 1.1, 0.15], "180 to 200": [6.4, 0.021, 1.2, 0.14], "200 to 220": [8.6, 0.027, 1.9, 0.18], "220 to 240": [10.1, 0.028, 2.4, 0.2], "240 to 260": [6.9, 0.018, 1.0, 0.13], "260 to 280": [2.9, 0.009, 0.2, 0.07], "280 to 300": [0.3, 0.0, 0.0, 0.03]}}, "run_times": ["r²SCAN+rVV10 relaxation, perturbation theory with a field and Allen–Feldman sums in our DFT code (97 atoms): 1,166 s on 16 vCPUs (AMD EPYC).", "r²SCAN+rVV10 relaxation, perturbation theory and Allen–Feldman sums in our DFT code, 6 runs (97 to 103 atoms): 729 to 1,189 s each on 16 vCPUs (AMD EPYC)."]}